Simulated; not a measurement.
{"formula": "CaLaGa3O7", "space_group": "Cmm2", "property": "large polarons", "method": {"name": "r²SCAN, by Fröhlich's model and Feynman's solution of it, from the band masses, the Born charges and the vibrations at Γ", "program": "dft", "known_error": "In our tests on six simple semiconductors and halides, the electrons' coupling lay within 20% of the value that follows from measurements in five (listed by Devreese, arXiv:cond-mat/0004497) and was half of it in CuCl (whose measured phonon we took from memory), and holes, edges of d or f bands and compounds of Pb, Bi or Po weren't tested."}, "notes": ["Masses are in electron masses, at the polar phonons' energy from each band edge, and α is the Fröhlich coupling. The model leaves out short-range forces, which can trap a carrier whatever its α.", "The remaining notes are on the crystal's structure and ground state.", "The gap in r²SCAN is typically 20 to 30% too narrow, by our tests."], "caution": "Some of these results are doubtful; see the notes after them.", "values": {"electron_frohlich_coupling": null, "electron_polaron_binding_meV": null, "electron_polaron_mass_m_e": null, "hole_frohlich_coupling": null, "hole_polaron_binding_meV": null, "hole_polaron_mass_m_e": null, "mean_longitudinal_polar_phonon_meV": null}, "structure": {"cell": {"a": 11.117, "b": 11.372, "c": 5.267}, "sites": [["Ca", "4d", 0.1589, 0, 0], ["La", "4e", 0, 0.3357, 0.0256], ["Ga", "4c", 0.25, 0.25, 0.5288], ["Ga", "4d", 0.3514, 0, 0.5524], ["Ga", "4e", 0, 0.14, 0.4822], ["O", "2a", 0, 0, 0.3125], ["O", "2b", 0, 0.5, 0.7105], ["O", "4d", 0.3608, 0, 0.2108], ["O", "4e", 0, 0.1399, 0.8239], ["O", "8f", 0.124, 0.2179, 0.3166], ["O", "8f", 0.2139, 0.3756, 0.733]], "relaxed_in": "r²SCAN", "starting_structure": "a calculated one from the Materials Project"}, "ground_state": {"method": "r²SCAN", "program": "dft", "energy_above_hull_meV_per_atom": 2, "magnetic_order": "none"}, "notes_on_the_results": {"notes": ["A vibration at Γ is imaginary, at 26i cm⁻¹, so the crystal would distort. That vibration's kinetic energy is 45% Ca and 43% O.", "ε∞ is 3.46. What follows is for the undistorted crystal, and leaves out any vibration that stays imaginary with the long wave's own field. By the others, 1/ε∞ − 1/ε₀, as a mean over directions, is 0.216. The longitudinal polar modes that screen most lie between 21 and 91 meV. One mean stands for them only roughly. Of all this, only ε∞ counts as a value.", "Electrons, at Γ: the conductivity mass is 0.41, and α uses ⟨√m⟩² = 0.41. Summed over the polar modes, α is 2.31, and with a mean phonon of 53 meV the length √(ħ/2mω) is 13.2 Å. The polaron is bound by 126 meV, and its mass is 0.65. None of these numbers for the electrons counts as a value, since the crystal would distort.", "Holes, at Γ: the conductivity mass is 1.6, and α uses ⟨√m⟩² = 2.0. Summed over the polar modes, α is 5.09, and with a mean phonon of 53 meV the length √(ħ/2mω) is 5.9 Å. The polaron is bound by 292 meV, and its mass is 32. With the band's anisotropy, the coupling is taken to add to the polaron's mass as α = 7.40 would in a round band. By direction and band, the masses run from about 0.56 to 4.5 or more, so one mass stands for them only roughly. The polaron's mass is unsure, since at so strong a coupling it rises steeply with any error in α, and the carrier may trap itself. None of these numbers for the holes counts as a value, since the crystal would distort."]}, "run_times": {"this_property": ["r²SCAN DFPT Γ-point phonons, permittivity and Born charges with their ground state (24 atoms, 24 k-points, further k-points of its own for the field's response): 2.6 min on 4 vCPUs (AMD EPYC 9R45).", "r²SCAN single point with band energies (24 atoms, 24 k-points, bands at 56 k-points): 18 s on 16 vCPUs (AMD EPYC).", "Together these used 15 vCPU-minutes."]}}